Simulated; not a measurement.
{"formula": "K2Ni3Se4", "space_group": "Fddd", "property": "refractive index and optical absorption", "method": {"name": "r²SCAN by independent particles, moved to HSE06's gap, without excitons, local fields, phonons or spin–orbit coupling", "program": "dft"}, "notes": ["The onsets share the error of HSE06's gap. In our tests on eight compounds of Cr, Fe, Co or Ni without moments, HSE06's gap was always wider than the measured one, by 0.5 to 2.3 eV, about as much as it lay above plain r²SCAN's.", "Coordinates of k are in the reciprocal axes of the conventional cell."], "caution": "Some of these results are doubtful; see the notes after them.", "values": {"refractive_index_at_long_wavelengths": 2.6, "electronic_permittivity": 6.76, "refractive_index_at_589_nm": 3.13, "refractive_index_at_589_nm_by_polarisation": {"along a": 3.05, "along b": 3.05, "along c": 3.28}, "birefringence_at_long_wavelengths": 0.081, "birefringence_at_589_nm": 0.234, "abbe_number": null, "onset_of_direct_absorption_at_1_per_μm_eV": 2.11, "onset_above_band_gap_eV": 0.44, "onset_of_direct_absorption_at_10_per_μm_eV": 2.49, "direct_absorption_at_589_nm_per_μm": 0.97, "efficiency_of_an_ideal_solar_cell_0.5_μm_thick_by_direct_absorption_percent": 16.7}, "structure": {"origin_choice": 2, "cell": {"a": 6.006, "b": 10.458, "c": 26.767}, "sites": [["K", "16g", 0.125, 0.125, 0.5497], ["Ni", "8a", 0.125, 0.125, 0.125], ["Ni", "16g", 0.125, 0.125, 0.3743], ["Se", "32h", 0.1204, 0.2917, 0.0675]], "relaxed_in": "r²SCAN", "starting_structure": "a calculated one from the Materials Project"}, "ground_state": {"method": "r²SCAN", "program": "dft", "energy_above_hull_meV_per_atom": 0, "magnetic_order": "none"}, "notes_on_the_results": {"notes": ["The shift to HSE06's gap, of 1.15 eV, is probably set by d or f levels. It would then be false for the other transitions, and this spectrum far from the real one.", "Every transition is moved up by 1.15 eV, which makes the least direct gap 1.89 eV, as in HSE06. The band gap in HSE06 is 1.67 eV, and without phonons nothing is absorbed between the two.", "The transition across r²SCAN's least direct gap, at a point near k = (0.27, 0.82, 0), is forbidden or nearly so: its Kane energy 2|p|²/m is under 0.01 eV. The first transition at that point whose mean Kane energy is 1 eV or more lies 1.60 eV higher.", "Some polarisation reaches 1 per μm at 2.02 eV, and at 2.29 eV all of them do, a spread of 0.27 eV. By axis, it is first reached at 2.29 eV along a, 2.28 eV along b and 2.02 eV along c.", "Up to 9 eV, the mean ε₂, smoothed by 0.1 eV, has peaks of 9.7 at 3.5 eV, 5.5 at 4.4 eV, 7.1 at 5.2 eV and 6.1 at 6.2 eV.", "Light of 589 nm lies above the direct gap, so the index there is the real part of a complex one, which we haven't tested and which can change fast with the wavelength. The mean index rises by 0.4679 from 656 to 486 nm, for an Abbe number of 4.6, which doesn't count, since the crystal absorbs at or near those wavelengths.", "Sunlight (AM1.5G) offers 23.3 mA/cm² above the band gap of 1.67 eV, of which a film 500 nm thick on a mirror, with no reflection at its front, absorbs 13.4 by direct transitions. With only the radiative loss of a perfect absorber with that gap, a film's efficiency would be 16.7%. That is as uncertain as the absorption near the edge.", "The shift exceeds the gap that it corrects, so the strength of the absorption near the edge is uncertain.", "The remaining notes are on the crystal's structure and ground state.", "At its size, the gap in r²SCAN is typically 20 to 40% too narrow, by our tests, and can be under half the real one."], "on_the_method": {"known_error": "In our test on pyrite, in which so large a shift was set by d levels, this method put the edge of absorption over 1 eV too high."}}, "run_times": {"this_property": ["HSE06 single point with band energies (18 atoms, 50 k-points, bands at 9 k-points): 61 s on 32 vCPUs (AMD EPYC).", "r²SCAN single point with independent-particle optics (18 atoms, 96 k-points, 244 bands, k·p interpolation between the k-points): 3.9 min on 4 vCPUs (AMD EPYC).", "r²SCAN single point with independent-particle optics (18 atoms, 96 k-points, 1 k-point for the optics, 57 empty bands): 68 s on 4 vCPUs (AMD EPYC).", "Together these used 53 vCPU-minutes."]}}